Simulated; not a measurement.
{"material": "AlN with La on 16.7% of the cation sites, as a (0001) film at +2% biaxial strain", "wanted": "its permittivity, stiffness and piezoelectric constants", "series": ["AlN with 8 X on cation sites, in a cell of 48 formula units, as a film at +2% strain: the element X changes", "AlN with n La on cation sites, in a cell of 48 formula units, as a film at +2% strain: the number n changes", "AlN with 8 La on cation sites, in a cell of 48 formula units, as a film: the strain changes", "Wurtzites with 8 La on cation sites, in a cell of 48 formula units, as a film at +2% strain: the host changes"], "method": "Plane-wave PAW DFT in our DFT code, at 0 K, in a neutral periodic cell of 48 formula units, Al40La8N48, with a smooth cutoff centred at 570 eV (510 in HSE06). Structures were searched with the learned potential PET-MAD, and relaxed on the forces of r²SCAN+rVV10. The cations are in one fixed quasi-random arrangement. The film is a bulk cell with no surfaces, whose plane is held at this strain from the same composition's stress-free wurtzite phase (positive is tensile). Its height is free. Values in r²SCAN, PBEsol and LDA are each relaxed again in that functional, on its own lattice. Gaps are between the last filled and the first empty level on four k-points that include Γ, after a search for lower electronic states, and HSE06's are on the r²SCAN+rVV10 structures. Optical permittivities and Born charges are by perturbation theory, on k-points that our DFT code refines. The ions' harmonic response, the stiffness and the Berry phases are by finite differences on the k-point (¼, ¼, ¼).", "definitions": "Permittivities are relative and at fixed strain, stiffnesses are at fixed field, and piezoelectric constants are the proper ones. All are those of one domain, with no part from moving walls, hopping defects or a change of phase. Axis 3 is c, from a cation to the anion that it bonds along c, and the tensors are averaged about it. d33f = e33/C33 and e31f = e31 − e33·C13/C33 are a clamped film's, kt² = e33²/(e33² + ε₀·ε33·C33), and the sound speed is the longitudinal one at open circuit. Stiffnesses are the slopes of the stress in the strained state, and C13 is that of σ3. The effective polar frequency is that at which one vibration with all the Born charges' strength would give the ions' part of the permittivity. The shifts are means along axis 3, for a field or a strain along it, and linearity is tested only there. Coordinations are Hoppe's effective ones.", "known_errors": ["Mean errors of r²SCAN+rVV10 against measurements at room temperature, with marks that were set beforehand: undoped wurtzites' stiffness, 5% on 15 values (mark 10%); undoped wurtzites' piezoelectric constants, 17% on 6 values (mark 20%); undoped wurtzites' static permittivity, 8% on 5 values (mark 15%); AlScN's stiffness, 5% on 14 values (mark 10%) and 8% on 6 changes with doping (mark 50%); AlScN's piezoelectric constants e, 10% on 11 values (mark 20%) and 22% on 2 changes with doping (mark 50%); AlScN's piezoelectric constants d, 13% on 7 values (mark 30%); d33 in wurtzite alloys other than AlScN, 57% on 4 values (mark 30%), which misses; their gain in d33, 37% on 6 changes with doping (mark 50%); AlN alloys' coupling, 36% on 7 values (mark 30%) and 65% on 2 changes with doping (mark 50%), which misses; AlN alloys' sound speed, 6% on 5 values (mark 7%) and 20% on 3 changes with doping (mark 50%); AlN alloys' static permittivity, 19% on 8 values (mark 20%); wurtzites' optical permittivity, 12% on 11 values (mark 10%) and 37% on 5 changes with doping (mark 50%), which misses.", "For AlN and its alloys alone, the sizes were off by these amounts: static permittivity −35 to +15% (9 values); constants e −13 to +24% (14 values); constants d −22 to +28% (9 values); coupling −4 to +94% (7 values); stiffness −16 to +14% (19 values); optical permittivity −6 to −3% (3 values).", "Most alloys' measured values are films' or resonators', and laboratories differ by up to about half, so that error may not all be the method's. Strained films, GaN's piezoelectric constants and hosts other than AlN, GaN and ZnO weren't checked against measurements.", "Against denser k-meshes, in three alloys, the semilocal permittivities, stiffnesses and e33 moved by 0.2% at most, and the shears' e by under 2%.", "In 8 polar cells VASP, along our DFT code's patterns of shifts, differed on average by 12.6% in the ions' part of ε33, 1.2% in e33 and 0.3% in C33.", "In 12 nitride alloys, the standard deviation between two or three quasi-random arrangements was 0 to 8% in e33, 1 to 12% in d33f and 0 to 5% in ε33."], "phases": {"wurtzite": {"static_permittivity_33": {"r²SCAN+rVV10": 13.41, "r²SCAN": 13.49, "PBEsol": 14.44, "LDA": 14.09}, "static_permittivity_11": {"r²SCAN+rVV10": 11.65, "r²SCAN": 11.7, "PBEsol": 12.29, "LDA": 12.07}, "optical_permittivity_33": {"r²SCAN+rVV10": 5.23, "r²SCAN": 5.2, "PBEsol": 5.76, "LDA": 5.67}, "optical_permittivity_11": {"r²SCAN+rVV10": 5.16, "r²SCAN": 5.13, "PBEsol": 5.66, "LDA": 5.58}, "e33_C_per_m2": {"r²SCAN+rVV10": 1.5, "r²SCAN": 1.44, "PBEsol": 1.68, "LDA": 1.73}, "e31_C_per_m2": {"r²SCAN+rVV10": -0.48, "r²SCAN": -0.45, "PBEsol": -0.55, "LDA": -0.57}, "e15_C_per_m2": {"r²SCAN+rVV10": -0.43, "r²SCAN": -0.41, "PBEsol": -0.45, "LDA": -0.49}, "d33f_pm_per_V": {"r²SCAN+rVV10": 5.36, "r²SCAN": 5.19, "PBEsol": 6.62, "LDA": 6.48}, "e31f_C_per_m2": {"r²SCAN+rVV10": -1.01, "r²SCAN": -0.96, "PBEsol": -1.2, "LDA": -1.25}, "thickness_coupling_kt2_percent": {"r²SCAN+rVV10": 6.3, "r²SCAN": 5.9, "PBEsol": 8.0, "LDA": 8.2}, "C33_GPa": {"r²SCAN+rVV10": 280, "r²SCAN": 279, "PBEsol": 254, "LDA": 267}, "C11_GPa": {"r²SCAN+rVV10": 263, "r²SCAN": 262, "PBEsol": 248, "LDA": 259}, "C12_GPa": {"r²SCAN+rVV10": 110, "r²SCAN": 106, "PBEsol": 107, "LDA": 114}, "C13_GPa": {"r²SCAN+rVV10": 100, "r²SCAN": 98, "PBEsol": 99, "LDA": 105}, "C44_GPa": {"r²SCAN+rVV10": 85, "r²SCAN": 86, "PBEsol": 79, "LDA": 82}, "sound_speed_along_c_km_per_s": {"r²SCAN+rVV10": 8.56, "r²SCAN": 8.54, "PBEsol": 8.23, "LDA": 8.35}, "gap_eV": {"r²SCAN+rVV10": 2.78, "r²SCAN": 2.81, "PBEsol": 2.24, "LDA": 2.34, "HSE06": 3.58}, "lattice_constants_A": {"r²SCAN+rVV10": [3.31, 5.121], "r²SCAN": [3.316, 5.13], "PBEsol": [3.316, 5.109], "LDA": [3.289, 5.07]}, "what_explains_them_in_r²SCAN+rVV10": {"c_over_a": 1.547, "mean_u": 0.3882, "least_and_most_buckling_of_a_column_A": [0.08, 0.73], "volume_per_cation_site_A3": 24.3, "density_g_per_cm3": 4.076, "by_element": {"Al": {"coordination": 3.9, "bond_A": 1.932, "bader_charge_e": 2.48, "born_charge_11_33_e": [2.61, 2.73], "shift_against_N_pm_per_MV_per_cm": 0.32, "shift_against_N_pm_per_percent_of_strain": 0.87}, "La": {"coordination": 4.2, "bond_A": 2.361, "bader_charge_e": 1.82, "born_charge_11_33_e": [3.78, 3.98], "shift_against_N_pm_per_MV_per_cm": 0.52, "shift_against_N_pm_per_percent_of_strain": 1.81}, "N": {"coordination": 3.5, "bond_A": 1.943, "bader_charge_e": -2.37, "born_charge_11_33_e": [-2.8, -2.94]}}, "mean_stress_in_the_plane_GPa": 6.5, "effective_polar_frequency_11_33_per_cm": [498, 465], "ions'_part_of_the_permittivity_33": {"linear": 8.18, "between fields of ±1 MV/cm": 8.17}, "with_the_ions_clamped": {"e33_C_per_m2": -0.55, "C33_GPa": 377}, "ions'_part_of_e33_C_per_m2": {"linear": 2.04, "between strains of ±0.5%": 2.05}}}}, "changes": {"from": "AlN with La on 16.7% of the cation sites, as a (0001) film at 0% biaxial strain", "the wurtzite phase's static permittivity along c": {"r²SCAN+rVV10": 0.31, "r²SCAN": 0.29, "PBEsol": 0.43, "LDA": 0.4, "methods_agree_on_the_sign": "yes"}, "the wurtzite phase's e33, in C/m²": {"r²SCAN+rVV10": 0.33, "r²SCAN": 0.33, "PBEsol": 0.36, "LDA": 0.35, "methods_agree_on_the_sign": "yes"}, "the wurtzite phase's d33 with its plane clamped, in pm/V": {"r²SCAN+rVV10": 1.58, "r²SCAN": 1.57, "PBEsol": 1.97, "LDA": 1.87, "methods_agree_on_the_sign": "yes"}, "the wurtzite phase's thickness coupling kt², in %": {"r²SCAN+rVV10": 2.6, "r²SCAN": 2.6, "PBEsol": 3.3, "LDA": 3.2, "methods_agree_on_the_sign": "yes"}, "the wurtzite phase's C33, in GPa": {"r²SCAN+rVV10": -30, "r²SCAN": -28, "PBEsol": -30, "LDA": -32, "methods_agree_on_the_sign": "yes"}}, "r²SCAN+rVV10_structure_of_the_wurtzite_phase": {"cell_A": [[9.931, 0.0, 0.0], [0.0, 11.467, 0.0], [0.0, 0.0, 10.242]], "fractional_positions": {"Al": "0.0042 0.9995 0.9982; 0.1590 0.2464 0.9956; 0.9937 0.1584 0.2426; 0.1606 0.4048 0.2403; 0.9896 0.0008 0.4999; 0.1497 0.2530 0.4926; 0.9955 0.1654 0.7475; 0.1584 0.4061 0.7541; 0.0132 0.5064 0.9931; 0.1571 0.7558 0.0066; 0.0073 0.6779 0.2478; 0.1530 0.9263 0.2453; 0.9926 0.4997 0.5112; 0.1465 0.7646 0.5050; 0.9929 0.6707 0.7509; 0.1504 0.9229 0.7580; 0.3260 0.9980 0.9994; 0.4986 0.2522 0.0077; 0.3260 0.1775 0.2408; 0.5092 0.3946 0.2436; 0.5065 0.2427 0.4876; 0.3258 0.1542 0.7546; 0.3288 0.4863 0.0171; 0.4955 0.7550 0.9979; 0.5070 0.9282 0.2573; 0.5148 0.7594 0.5206; 0.5002 0.9199 0.7540; 0.8309 0.2527 0.9859; 0.6728 0.1565 0.2583; 0.6783 0.9955 0.5002; 0.8327 0.2493 0.5109; 0.6660 0.1599 0.7371; 0.8432 0.4215 0.7524; 0.6649 0.5000 0.9989; 0.8517 0.7522 0.9944; 0.8455 0.9195 0.2588; 0.6806 0.5009 0.5188; 0.8353 0.7485 0.5130; 0.6800 0.6750 0.7562; 0.8444 0.9140 0.7449", "La": "0.3297 0.0072 0.4917; 0.5093 0.3916 0.7496; 0.3286 0.6717 0.2448; 0.3279 0.4911 0.4731; 0.3215 0.6757 0.7493; 0.6732 0.0045 0.9961; 0.8502 0.4087 0.2490; 0.6716 0.6771 0.2476", "N": "0.9965 0.0040 0.1860; 0.1508 0.2446 0.1820; 0.9903 0.1634 0.4369; 0.1177 0.4038 0.4230; 0.9967 0.0074 0.6876; 0.1598 0.2427 0.6880; 0.9964 0.1638 0.9348; 0.1656 0.4091 0.9426; 0.0399 0.5246 0.1753; 0.1459 0.7737 0.1863; 0.9951 0.6628 0.4409; 0.1306 0.9134 0.4279; 0.0058 0.5026 0.6997; 0.1248 0.7729 0.6868; 0.0076 0.6663 0.9357; 0.1638 0.9182 0.9469; 0.3291 0.0083 0.2026; 0.5077 0.2320 0.1921; 0.3254 0.2112 0.4218; 0.5413 0.4016 0.4419; 0.3216 0.9910 0.7186; 0.4901 0.1988 0.6657; 0.3313 0.1682 0.9452; 0.4940 0.4164 0.9714; 0.3353 0.4567 0.2046; 0.4982 0.7884 0.1732; 0.3310 0.7092 0.4886; 0.5303 0.9074 0.4411; 0.3100 0.4788 0.6932; 0.5310 0.7655 0.7021; 0.3279 0.6583 0.9895; 0.4728 0.9080 0.9341; 0.6762 0.9964 0.2237; 0.8271 0.2168 0.1706; 0.6754 0.1619 0.4458; 0.8343 0.4150 0.4796; 0.6756 0.9967 0.7003; 0.8319 0.2503 0.6965; 0.6570 0.2025 0.9171; 0.8420 0.4210 0.9489; 0.6493 0.4855 0.1793; 0.8641 0.7685 0.1794; 0.6696 0.6633 0.4768; 0.8361 0.9104 0.4492; 0.6931 0.5151 0.7055; 0.8374 0.7523 0.6974; 0.6715 0.6714 0.9521; 0.8657 0.9052 0.9274"}}, "run_times": ["one phase's search with PET-MAD, and its r²SCAN+rVV10 relaxations in our DFT code (96 atoms): 182 s on 4 vCPUs (AMD EPYC).", "one phase's search with PET-MAD, and its r²SCAN+rVV10 relaxations in our DFT code (96 atoms): 133 s on 8 vCPUs (AMD EPYC).", "one phase's r²SCAN+rVV10 relaxations in our DFT code as a clamped film, with starts and steps from PET-MAD (96 atoms): 99 s on 8 vCPUs (AMD EPYC).", "r²SCAN+rVV10 relaxations and responses to fields and strains, for 1 phase, in our DFT code (96 atoms): 1,774 s on 16 vCPUs (Intel Xeon).", "the phases relaxed again in r²SCAN, in our DFT code, with steps from PET-MAD (96 atoms): 225 s on 8 vCPUs (Intel Xeon).", "r²SCAN relaxations and responses to fields and strains, for 1 phase, in our DFT code (96 atoms): 1,617 s on 16 vCPUs (Intel Xeon).", "the phases relaxed again in PBEsol, in our DFT code, with steps from PET-MAD (96 atoms): 252 s on 8 vCPUs (Intel Xeon).", "PBEsol relaxations and responses to fields and strains, for 1 phase, in our DFT code (96 atoms): 354 s on 16 vCPUs (AMD EPYC).", "the phases relaxed again in LDA, in our DFT code, with steps from PET-MAD (96 atoms): 52 s on 8 vCPUs (AMD EPYC).", "LDA relaxations and responses to fields and strains, for 1 phase, in our DFT code (96 atoms): 236 s on 16 vCPUs (AMD EPYC).", "HSE06 single points in our DFT code, with a search for lower electronic states (96 atoms): 209 s on 16 vCPUs (Intel Xeon 6975P-C)."]}